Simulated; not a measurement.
{"formula": "SmCrO3", "space_group": "Pnma", "property": "sound speeds, the Debye temperature, and rough estimates of the thermal conductivity", "method": {"name": "Christoffel's equation for sound, starting from the crystal as relaxed in r²SCAN+D3", "program": "dft", "run_in": "r²SCAN+D3", "by_quantity": ["Debye temperature, longitudinal speed of sound, transverse speed of sound: r²SCAN+D3, from the elastic constants"], "in_general": "The elastic constants, from strained cells in the ground state's own method, give the speeds and the Debye temperature. Cahill's model gives the conductivity of a glass, and Slack's formula a rough one for the crystal, with no scattering calculated and the anharmonicity guessed from Poisson's ratio. In our test on 51 measured crystals, with r²SCAN's elastic constants, Slack's was typically off by a factor of 2.6, either way. The ground state's own program gives the stresses. Our own scripts fit the elastic constants to them, and apply the published formulas.", "caveats": ["Our PAW files hold the 4f electrons of Sm in the core, as those of a trivalent ion, so its 4f moments and levels are left out unless a method treats that shell by name."]}, "values": {"longitudinal_sound_speed_of_a_polycrystal_in_km/s": 6.78, "shear_sound_speed_of_a_polycrystal_in_km/s": 3.71, "Debye_mean_of_the_sound_speeds_in_km/s": 4.12, "highest_sound_speed_in_any_direction_in_km/s": 7.12, "lowest_sound_speed_in_any_direction_in_km/s": 2.99, "acoustic_impedance_of_a_polycrystal_in_MRayl": 50.4, "Debye_temperature_from_the_elastic_constants_in_K": 549, "least_lattice_thermal_conductivity_at_300_K_by_Cahill's_model_in_W/(m_K)": 1.28, "lattice_thermal_conductivity_at_300_K_by_Slack's_formula_in_W/(m_K)": 9.2}, "structure": {"cell": {"a": 5.507, "b": 7.617, "c": 5.33}, "sites": [["Sm", "4c", 0.0561, 0.25, 0.4866], ["Cr", "4a", 0, 0, 0], ["O", "4c", 0.4768, 0.25, 0.5886], ["O", "8d", 0.2053, 0.5466, 0.7029]], "relaxed_in": "r²SCAN+D3", "starting_structure": "a calculated one from the Materials Project"}, "notes_on_the_results": {"notes": ["Sound, from the elastic constants by the DFT code's r²SCAN+D3: in a polycrystal 6.78 km/s lengthwise and 3.71 in shear, from a bulk modulus of 206 GPa, a shear modulus of 102 GPa and a density of 7.44 g/cm³. Its acoustic impedance is 50.4 MRayl.", "The three waves' speeds in km/s are 6.25, 4.07 and 3.98 along a; 7.12, 3.98 and 3.62 along b; 6.62, 4.07 and 3.62 along c. Over all directions they range from 2.99 to 7.12.", "Debye temperature: 549 K, from a mean speed of 4.12 km/s, which is over the single crystal's directions and weights the slowest waves most.", "Cahill's model gives 1.28 W/(m K) at 300 K for the conductivity that its lattice would have as a glass, which is roughly the least that it could have.", "Slack's formula gives 9.2 W/(m K) at 300 K, for 20 atoms in the primitive cell and a Grüneisen parameter of 1.69, which is only guessed from Poisson's ratio, 0.29. No scattering of phonons was calculated."]}, "run_times": {"this_calculation": ["r²SCAN+D3 relaxation in a fixed cell for the elastic constants, 7 runs (20 atoms, 90 k-points, spin-polarised): from 18 s (1 step) to 64 s (4 steps) on 16 vCPUs, summing to 4.8 min."]}}